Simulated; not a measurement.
{"title": "Selective deposition: binding and first reactions of MeSH [methanethiol] on bare Cu(111)", "notation": "A star marks what is bound to the surface.", "series": [{"series": "Selective deposition: MeSH [methanethiol] on each surface", "what_changes": "the surface"}, {"series": "Selective deposition: each inhibitor on bare Cu(111)", "what_changes": "the inhibitor"}], "method": {"slab": "The slab was cut from the bulk crystal, with 4 atomic layers. The lowest 2 are held at the bulk's places. For this record DFT relaxed all but the 32 held atoms of the slab's 64 (Cu₆₄), in a periodic cell of 10.07 by 10.07 Å at 120° (0.88 nm²) that is 25 Å high.", "dft": "Plane-wave PAW DFT, with a cutoff of 510 eV (around which the plane waves fade out), a 4×4 mesh of k-points shifted from Γ by 0.5 and 0.5 of a step, Gaussian smearing of 0.2 eV and a dipole correction. Each gas is one molecule in a box, at the same cutoff. Structures were converged on r²SCAN+rVV10's own forces, to 0.03 eV/Å unless a doubt says otherwise, by our optimiser, in which a learned potential only chooses the next point. Each energy is then a single point with a search for lower electronic states, magnetic ones included. The values in optB88-vdW, rev-vdW-DF2 and RPBE are such single points on r²SCAN+rVV10's structures, and not those methods' own minima or saddles. RPBE has no dispersion term, so can put a state that dispersion binds, as it does a large adsorbed molecule, far too high.", "search_for_poses": "Poses of the whole molecule were proposed by the learned potential PET-MAD-S 1.6.0 and another learned potential, from 208 starts and by brief heating. DFT relaxed 6 of the lowest. The bound state is the lowest that stayed whole, of those and of the reactions' own starts, and a lower one may exist.", "search_for_reactions": "The sorts of reaction were chosen by rule, from the molecule's groups and the face's sites. Each was searched with the potential PET-MAD (PET-MAD-S 1.6, learned from r²SCAN without spin), with D3(BJ) added, from many docked starts at a few sites of each kind and from the lowest poses, by climbing from half-made bonds and by driving them. DFT followed the likeliest paths of the likeliest sorts, going by their tops and by how firmly their products are held. A product is its own path's, and a lower one may lie at another site. A saddle has a negative curvature in DFT, and was followed down on both sides. No barrier was searched for between the gas, the bound state and a path's own start. A lower path, or another reaction altogether, may exist.", "warnings": "The optimiser's points go through the program's interface for dynamics, which can warn of a trajectory's energy whenever the search jumps to an unrelated structure. A real change of electronic state at a given structure shows against its single point, and is then listed as a doubt.", "states": "All of these are r²SCAN+rVV10's, unless a key names another method. An atom's number is its place in the cell, and a bonded neighbour is any atom within about 1.3 times the sum of the covalent radii, which at a saddle can be a mere contact. Energies count from the surface before the step, with any arriving gas far away. An imaginary wavenumber is from DFT's curvature along a direction that the optimiser's model gave, so its size is a lower limit. Where a molecule has no bound empty level, its LUMO is a state of its box. A d band's centre is taken from 10 eV below the Fermi level to 5 eV above. The dipole is the whole cell's, and is positive where its positive end is on top. Lists of vibrations hold the other atoms still, and so can give a smaller imaginary one. Positions are those of the molecule and the atoms that hold it, with the vacuum along +z."}, "known_errors": ["This method's transition states missed our check against measurements: r²SCAN+rVV10 put 18 of 19, mostly of small molecules on silicon and metals, lower against the gas than experiments do, and was off by 0.38 eV on average (76% of their mean size, or 3.7 decades in a rate at 250 °C), and rev-vdW-DF2 by 0.30 eV (59%). A second check judged r²SCAN+rVV10's mean errors by pass marks that we fixed beforehand. Its measurements are mostly of small molecules, and its desorptions mostly of weakly bound ones, near 200 K. The 55 free-energy barriers to desorption from metals were 22% off, mostly too high, which passes, but is no better than guessing one value for all (rev-vdW-DF2 was 30% off, mostly too low, and misses). Without Au and Ag r²SCAN+rVV10's error is 32%, which would miss. The 31 on bare oxides and graphite were 18% off, which passes (rev-vdW-DF2 was 29% off, and misses). The 20 prefactors of desorption were 1.5 decades off, mostly too high, which only just passes, but is no better than guessing one value for all. The 16 free-energy barriers to a first reaction on metals were 26% off, mostly too low, which misses (rev-vdW-DF2 was 26% off, mostly too low, and misses). The 14 free-energy barriers to a layer's decomposition on metals were 51% off, mostly too high, which misses, and is no better than guessing one value for all (rev-vdW-DF2 was 50% off, and misses). The worst was four times too high, in a perfect layer that left its fragments no free site, and 3 more layers gave no value. The 10 chances that a precursor reacts at a collision were 4.2 decades off, too high in 8, which misses, and is no better than guessing one value for all (rev-vdW-DF2 was 4.0 decades off, too high in 8, and misses). About half of those references are our estimates from the dose that saturates a face, whereas the calculation is for its best site. The 12 chances that H₂ or CH₄ reacts at a collision with a metal were 1.6 decades off, too high in 12, which passes (rev-vdW-DF2 was 1.0 decades off, too high in 10, and passes). The 43 full layers' densities were 27% off, which misses. On metals the outcome was right for 42 of 43 molecules that react on heating, and 18 of 27 that leave whole, which misses. Another 5 of its slowest cases hadn't ended. No rate was checked for a precursor of Mo, Ru or Hf, on a native oxide, or for any precursor on a layer.", "In r²SCAN+rVV10, 39 bound states moved by 0.02 eV on average (1% of the binding), and by 0.2 eV at most. The tops of 34 fastest reactions moved by 0.11 eV (11% of the barrier): four were lower by 0.1 to 0.5 eV, and three were higher, the worst by 0.8 and 1.2 eV. Once a slower reaction's top fell by 0.5 eV, which made it the fastest. Both searches share their potentials and their rules for sites, so they can miss the same path.", "Outside the rates, energies are electronic ones, extrapolated to no smearing, with no zero-point, thermal or entropy terms and no spin–orbit coupling. They hold for this slab and coverage, and the slab's size wasn't varied for this case.", "The face is one ideal slab, without steps, defects or impurities other than any that its description names, and it carries one such molecule in each cell.", "These are calculated steps on ideal slabs, and no forecast of whether or where a film grows, even where the methods agree. A rule that we built on such steps called 22 of 50 published cases of selective deposition rightly (44%), where always saying “no selectivity” gets 25."], "binding": {"value": {"quantity": "adsorption energy, which is negative where it binds. With its sign turned it's the barrier to desorption, if none lies in the way of adsorption", "eV": {"r²SCAN+rVV10": -0.86, "optB88-vdW": -0.71, "rev-vdW-DF2": -0.69, "RPBE": -0.01}, "agreement": "The slab's 3 methods with dispersion agree on the sign, and span 0.17 eV, or 20% of r²SCAN+rVV10's value."}, "relaxed_poses_above_the_lowest_in_r²SCAN+rVV10_eV": "0.00, 0.00, 0.00, 0.00, 0.00, 0.00. These are the relaxations' own energies, before any search for a lower magnetic state.", "held_by": "1 bond between its S and the face's Cu", "shortest_distances_Å": {"its S to the face's Cu": 2.33}, "states": {"the surface alone": {"bonded_neighbours_Å": {"Cu51": "9 Cu at 2.50 to 2.52", "Cu52": "9 Cu at 2.50 to 2.52"}, "bader_charges_e": {"Cu51": -0.03, "Cu52": -0.03}, "work_function_eV": 4.93, "d_band_centres_from_the_fermi_level_eV": {"Cu51": -2.64, "Cu52": -2.64}, "dipole_e_Å": 0.0}, "the free molecule": {"bonded_neighbours_Å": {"S66": "H70 1.34, C65 1.81"}, "bader_charges_e": {"S66": 0.02}, "homo_lumo_gap_eV": {"r²SCAN+rVV10": 5.39}}, "the bound molecule": {"bonded_neighbours_Å": {"Cu51": "9 Cu at 2.49 to 2.55", "Cu52": "S66 2.33, 9 Cu at 2.54 to 2.58", "S66": "H70 1.35, C65 1.82, Cu52 2.33"}, "bader_charges_e": {"Cu51": -0.02, "Cu52": 0.09, "S66": 0.03, "sum over the atoms from the gas": 0.09}, "work_function_eV": 3.95, "dipole_e_Å": 0.48}}, "vibrations": {"method": "r²SCAN+rVV10, harmonic, with imaginary wavenumbers written as negative", "moving_atoms": "CH4S", "zero_point_energy_less_the_reactants_eV": 0.03, "wavenumbers_per_cm": [3138, 3118, 3018, 2612, 1454, 1445, 1331, 1073, 967, 783, 682, 454, 185, 178, 134, 49, 43, 11]}, "positions_Å": "Cu51 2.52 1.44 12.12; Cu52 1.25 3.64 12.26; C65 1.07 5.12 15.32; S66 1.27 3.47 14.59; H67 0.93 5.02 16.40; H68 1.99 5.66 15.11; H69 0.23 5.65 14.86; H70 0.02 3.02 14.83"}, "reactions": [{"sort": "scission of its S–H bond", "equation": "MeSH → SMe* + H*, by S–H scission", "reacting_bonds": {"where_the_path's_search_began": "with the molecule's H brought to a Cu atom bonded to nine Cu, and its S to a Cu atom bonded to nine Cu", "bonds_to_break": ["S66–H70"], "pairs_that_the_search_drew_together": ["H70–Cu60", "S66–Cu59"]}, "outcome": "One saddle was found on the path.", "values": [{"quantity": "barrier, from the bound molecule to the highest saddle", "eV": {"r²SCAN+rVV10": 0.41, "optB88-vdW": 0.55, "rev-vdW-DF2": 0.47, "RPBE": 0.6}, "agreement": "The slab's 3 methods with dispersion span 0.14 eV, or 34% of r²SCAN+rVV10's value."}, {"quantity": "energy of the highest saddle, from the reactants apart", "eV": {"r²SCAN+rVV10": -0.46, "optB88-vdW": -0.16, "rev-vdW-DF2": -0.21, "RPBE": 0.59}, "agreement": "The slab's 3 methods with dispersion agree on the sign, and span 0.30 eV, or 65% of r²SCAN+rVV10's value. RPBE, without dispersion, has the opposite sign to r²SCAN+rVV10."}, {"quantity": "reaction energy with all the products on the surface, from the reactants apart", "eV": {"r²SCAN+rVV10": -1.59, "optB88-vdW": -1.13, "rev-vdW-DF2": -1.17, "RPBE": -0.34}, "agreement": "The slab's 3 methods with dispersion agree on the sign, and span 0.46 eV, or 29% of r²SCAN+rVV10's value. RPBE, without dispersion, has the same sign as r²SCAN+rVV10."}], "states": [{"state": "the path's start", "is": "a minimum", "energy_eV": -0.86, "lengths_Å": {"S66–H70": 1.35, "H70–Cu60": 3.16, "S66–Cu59": 2.33}, "bonded_neighbours_Å": {"Cu59": "S66 2.33, 9 Cu at 2.54 to 2.58", "Cu60": "9 Cu at 2.48 to 2.55", "S66": "H70 1.35, C65 1.82, Cu59 2.33", "H70": "S66 1.35"}, "bader_charges_e": {"Cu59": 0.09, "Cu60": -0.04, "S66": 0.03, "H70": 0.0, "sum over the atoms from the gas": 0.09}, "work_function_eV": 3.96, "dipole_e_Å": 0.48}, {"state": "the saddle", "is": "a saddle", "energy_eV": -0.46, "lengths_Å": {"S66–H70": 1.68, "H70–Cu60": 1.77, "S66–Cu59": 2.31}, "imaginary_wavenumber_per_cm": 932, "bonded_neighbours_Å": {"Cu59": "S66 2.31, 9 Cu at 2.50 to 2.63", "Cu60": "H70 1.77, 9 Cu at 2.49 to 2.59, S66 2.56", "S66": "H70 1.68, C65 1.83, Cu59 2.31, Cu60 2.56", "H70": "S66 1.68, Cu60 1.77"}, "bader_charges_e": {"Cu59": 0.1, "Cu60": 0.08, "S66": -0.24, "H70": -0.03, "sum over the atoms from the gas": -0.2}, "work_function_eV": 4.25, "dipole_e_Å": 0.34}, {"state": "the path's end", "is": "a minimum", "energy_eV": -1.59, "lengths_Å": {"S66–H70": 3.37, "H70–Cu60": 1.74, "S66–Cu59": 2.25}, "bonded_neighbours_Å": {"Cu59": "S66 2.25, 9 Cu at 2.48 to 2.63", "Cu60": "H70 1.74, 9 Cu at 2.48 to 2.63", "S66": "C65 1.84, Cu64 2.24, Cu59 2.25", "H70": "Cu56 1.71, Cu55 1.74, Cu60 1.74"}, "bader_charges_e": {"Cu59": 0.12, "Cu60": 0.13, "S66": -0.39, "H70": -0.3, "sum over the atoms from the gas": -0.65}, "work_function_eV": 4.45, "dipole_e_Å": 0.24, "other_bonds_since_the_reactants": "Cu55–H70, Cu56–H70 and Cu64–S66 formed"}], "vibrations_at_its_top": {"method": "r²SCAN+rVV10, harmonic, with imaginary wavenumbers written as negative", "moving_atoms": "CH4S", "zero_point_energy_less_the_reactants_eV": -0.12, "wavenumbers_per_cm": [3132, 3112, 3014, 1446, 1438, 1314, 977, 946, 936, 656, 586, 200, 149, 116, 114, 60, 35, -932]}, "positions_Å": {"the saddle": "Cu59 7.58 1.46 12.25; Cu60 6.27 3.66 12.15; C65 7.29 3.53 15.17; S66 6.56 2.15 14.21; H67 6.74 4.44 14.96; H68 7.22 3.27 16.22; H69 8.33 3.66 14.87; H70 5.29 2.91 13.42", "the path's end": "Cu55 5.01 1.45 12.17; Cu56 3.77 3.64 12.18; Cu59 7.56 1.38 12.21; Cu60 6.25 3.66 12.16; Cu64 8.85 3.67 12.22; C65 9.57 1.84 15.09; S66 8.22 2.52 14.04; H67 10.14 2.68 15.48; H68 9.10 1.28 15.89; H69 10.23 1.18 14.52; H70 5.00 2.91 13.11"}}, {"sort": "scission of one of its C–H bonds", "equation": "MeSH → CH₃S* + H*, by C–H scission", "reacting_bonds": {"where_the_path's_search_began": "at a C bonded to three H and one S, with the molecule's H brought to a Cu atom bonded to nine Cu, and its C to a Cu atom bonded to nine Cu", "bonds_to_break": ["C65–H69"], "pairs_that_the_search_drew_together": ["H69–Cu49", "C65–Cu52"]}, "outcome": "One saddle was found on the path.", "values": [{"quantity": "barrier, from the bound molecule to the highest saddle", "eV": {"r²SCAN+rVV10": 1.44, "optB88-vdW": 1.59, "rev-vdW-DF2": 1.49, "RPBE": 1.73}, "agreement": "The slab's 3 methods with dispersion span 0.15 eV, or 10% of r²SCAN+rVV10's value."}, {"quantity": "energy of the highest saddle, from the reactants apart", "eV": {"r²SCAN+rVV10": 0.58, "optB88-vdW": 0.88, "rev-vdW-DF2": 0.81, "RPBE": 1.72}, "agreement": "The slab's 3 methods with dispersion agree on the sign, and span 0.30 eV, or 52% of r²SCAN+rVV10's value. RPBE, without dispersion, has the same sign as r²SCAN+rVV10."}, {"quantity": "reaction energy with all the products on the surface, from the reactants apart", "eV": {"r²SCAN+rVV10": -0.23, "optB88-vdW": 0.17, "rev-vdW-DF2": 0.12, "RPBE": 1.04}, "agreement": "The slab's 3 methods with dispersion disagree on the sign, and span 0.40 eV, or 174% of r²SCAN+rVV10's value. RPBE, without dispersion, has the opposite sign to r²SCAN+rVV10."}], "states": [{"state": "the saddle", "is": "a saddle", "energy_eV": 0.58, "lengths_Å": {"C65–H69": 1.68, "H69–Cu49": 1.62, "C65–Cu52": 3.13}, "imaginary_wavenumber_per_cm": 1004, "bonded_neighbours_Å": {"Cu49": "H69 1.62, C65 2.17, 9 Cu at 2.51 to 2.60", "Cu52": "S66 2.35, 9 Cu at 2.49 to 2.62", "C65": "H67 1.09, H68 1.09, S66 1.79, Cu49 2.17", "H69": "Cu49 1.62, Cu61 1.85"}, "bader_charges_e": {"Cu49": 0.17, "Cu52": 0.09, "C65": -0.28, "H69": -0.11, "sum over the atoms from the gas": -0.19}, "work_function_eV": 4.15, "dipole_e_Å": 0.39, "other_bonds_since_the_reactants": "Cu52–S66 and Cu61–H69 formed"}, {"state": "the path's end", "is": "a minimum", "energy_eV": -0.23, "lengths_Å": {"C65–H69": 3.49, "H69–Cu49": 1.74, "C65–Cu52": 3.02}, "bonded_neighbours_Å": {"Cu49": "H69 1.74, 9 Cu at 2.49 to 2.62", "Cu52": "S66 2.30, 9 Cu at 2.49 to 2.62", "C65": "H68 1.09, H67 1.09, S66 1.82, Cu53 2.00", "H69": "Cu61 1.72, Cu49 1.74, Cu64 1.75"}, "bader_charges_e": {"Cu49": 0.13, "Cu52": 0.1, "C65": -0.31, "H69": -0.32, "sum over the atoms from the gas": -0.56}, "work_function_eV": 4.3, "dipole_e_Å": 0.32, "other_bonds_since_the_reactants": "Cu52–S66, Cu53–C65, Cu61–H69 and Cu64–H69 formed"}]}], "other_sorts_that_were_searched": [{"sort": "scission of its C–S bond", "equation": "MeSH → SH* + CH₃*", "outcome": "The potential ranked it behind those above, so DFT didn't follow it."}], "rates": {"about": "Rates are by transition-state theory, from each named method's energies on r²SCAN+rVV10's structures, with a value for each temperature. The spread is the range of the methods' logarithms. rev-vdW-DF2 and optB88-vdW are close kin, so their agreement shows little. Gases are ideal, with their translation, rigid rotation, symmetry number and spin. Calculated vibrations are r²SCAN+rVV10's harmonic ones, of the whole molecule and of the surface's light atoms that it engages. A small imaginary one counts as real, and any under 50 cm⁻¹ is raised to that. Estimated vibrations come from a rule of ours, which turns a gas's rigid motions into soft vibrations and is fitted to calculated ones, so their prefactors are only typical ones. On 919 calculated states, most of them outside that fit, it misses the free energy's thermal part by 12% on average (about 13-fold in a rate at 280 °C), and by far more with bulky ligands, so it's shifted to match a like calculated state where there is one. Every site is taken to cover 0.2 nm², to match the calculated one, to ignore its neighbours and to trap each molecule that strikes it while it's empty. Desorption follows from that by detailed balance. “At once” marks a constant over kT/h, about 10¹³ s⁻¹, where this theory fails and no spread is given. A reaction's rate is how fast an unreacted site is converted for good, if that were its only reaction. A product can fall back until its by-product leaves, or until a further step uses it up, which is assumed to take a second. Only the time that a site spends unreacted is counted, so a rate can exceed that step's. An H atom that splits off an arriving molecule on a metal is assumed not to return. The rate includes the wait for a molecule, so it can't exceed the collisions, and methods that all reach that limit may still differ on the barrier. Tunnelling, other conformers and a weakly bound molecule's free gliding are left out, so the spread isn't the whole error. These are single steps on an ideal face, and not rates of growth.", "celsius": [150, 250, 350, 450], "gas_pressure_Pa": 10, "log10_collisions_with_a_site_per_second": [4.6, 4.5, 4.5, 4.5], "the_whole_molecule": {"vibrations": "calculated", "entropy_of_adsorption_J_per_mol_K_at_250_C_and_1_bar": -146, "desorption": {"log10_prefactor_per_second_at_250_C": 16.0, "arrhenius_activation_energy_eV_at_250_C": {"r²SCAN+rVV10": 0.76, "rev-vdW-DF2": 0.58, "optB88-vdW": 0.61}, "log10_rate_constant_per_second": {"r²SCAN+rVV10": [6.9, 8.7, 9.8, 10.6], "rev-vdW-DF2": [9.0, 10.3, 11.2, 11.8], "optB88-vdW": [8.7, 10.1, 11.0, 11.7], "spread": [2.1, 1.6, 1.4, 1.2]}}, "log10_share_of_sites_taken_if_it_did_not_react": {"r²SCAN+rVV10": [-2.3, -4.1, -5.3, -6.2], "rev-vdW-DF2": [-4.4, -5.8, -6.7, -7.4], "optB88-vdW": [-4.2, -5.6, -6.6, -7.2], "spread": [2.1, 1.7, 1.4, 1.2]}}, "reactions": [{"equation": "MeSH → SMe* + H*, by S–H scission", "note": "By r²SCAN+rVV10 at 250 °C its H could return within a second, so its rate holds only if that H is carried off.", "vibrations": "calculated", "over_its_transition_state_from_the_bound_molecule": {"log10_prefactor_per_second_at_250_C": 13.0, "arrhenius_activation_energy_eV_at_250_C": {"r²SCAN+rVV10": 0.29, "rev-vdW-DF2": 0.36, "optB88-vdW": 0.44}, "log10_rate_constant_per_second": {"r²SCAN+rVV10": [9.6, 10.3, 10.7, 11.0], "rev-vdW-DF2": [8.8, 9.6, 10.2, 10.6], "optB88-vdW": [7.8, 8.8, 9.5, 10.0], "spread": [1.8, 1.5, 1.2, 1.0]}}, "log10_reverse_rate_constant_per_second": {"r²SCAN+rVV10": [0.4, 2.9, 4.6, 5.9], "rev-vdW-DF2": [2.5, 4.6, 6.1, 7.1], "optB88-vdW": [2.4, 4.5, 5.9, 7.0], "spread": [2.1, 1.7, 1.5, 1.2]}, "log10_chance_that_a_colliding_molecule_reacts_before_it_leaves": {"r²SCAN+rVV10": [0.0, 0.0, -0.1, -0.1], "rev-vdW-DF2": [-0.4, -0.8, -1.1, -1.3], "optB88-vdW": [-0.9, -1.3, -1.6, -1.7], "spread": [0.9, 1.3, 1.5, 1.6]}, "log10_rate_per_site_per_second_if_it_were_the_only_reaction": {"r²SCAN+rVV10": [4.6, 4.5, 4.4, 4.3], "rev-vdW-DF2": [4.2, 3.7, 3.4, 3.2], "optB88-vdW": [3.6, 3.2, 2.9, 2.8], "spread": [1.0, 1.3, 1.5, 1.5]}}, {"equation": "MeSH → CH₃S* + H*, by C–H scission", "note": "By r²SCAN+rVV10 at 150 °C its H could return within a second, so its rate holds only if that H is carried off.", "vibrations": "calculated and estimated", "over_its_transition_state_from_the_bound_molecule": {"log10_prefactor_per_second_at_250_C": 13.0, "log10_rate_constant_per_second": {"r²SCAN+rVV10": [-2.7, 0.3, 2.3, 3.8], "rev-vdW-DF2": [-3.4, -0.2, 1.9, 3.5], "optB88-vdW": [-4.5, -1.2, 1.1, 2.8], "spread": [1.8, 1.5, 1.2, 1.0]}}, "log10_rate_per_site_per_second_if_it_were_the_only_reaction": {"r²SCAN+rVV10": [-5.1, -3.9, -3.0, -2.4], "rev-vdW-DF2": [-7.8, -6.0, -4.8, -3.9], "optB88-vdW": [-8.7, -6.8, -5.4, -4.4], "spread": [3.6, 2.9, 2.4, 2.0]}}]}, "run_times": ["placing of the adsorbate's starts, by geometry alone: 2 s on 4 vCPUs (AMD EPYC).", "relaxations with a learned potential, and not DFT, 2 runs (70 atoms): 1 to 13 s each on one shared H100.", "anneals by molecular dynamics, and relaxations with a learned potential, and not DFT, 3 runs (70 atoms): 39 to 49 s each on one shared H100.", "search for poses with the learned potential PET-MAD-S 1.6.0 and D3 (70 atoms): 954 s on 16 vCPUs (AMD EPYC).", "r²SCAN+rVV10 relaxation, with the learned potential PET-MAD choosing the steps, 9 runs (64 to 70 atoms): 83 to 398 s each on 16 vCPUs (AMD EPYC).", "r²SCAN+rVV10 single point, with a search for lower electronic states, 10 runs (64 to 70 atoms): 421 to 718 s each on 16 vCPUs (AMD EPYC).", "r²SCAN+rVV10 relaxation of a molecule in the DFT code, with the learned potential PET-MAD choosing the steps (6 atoms): 19 s on 8 vCPUs (AMD EPYC).", "r²SCAN+rVV10 single point of a molecule in the DFT code, with a search for lower electronic states (6 atoms): 22 s on 8 vCPUs (AMD EPYC).", "search for the step's paths with the learned potential PET-MAD and D3(BJ), 3 runs (70 atoms): 1,400 to 3,523 s each on 16 vCPUs (AMD EPYC).", "r²SCAN+rVV10 search for saddles and their ends in the DFT code, with the learned potential PET-MAD choosing the steps, 2 runs (70 atoms): 2,040 to 2,322 s each on 16 vCPUs (AMD EPYC).", "rev-vdW-DF2 single point of a molecule in the DFT code, with a search for lower electronic states (6 atoms): 13 s on 8 vCPUs (AMD EPYC).", "optB88-vdW single point of a molecule in the DFT code, with a search for lower electronic states (6 atoms): 12 s on 8 vCPUs (AMD EPYC).", "RPBE single point of a molecule in the DFT code, with a search for lower electronic states (6 atoms): 7 s on 8 vCPUs (AMD EPYC).", "rev-vdW-DF2 single point, with a search for lower electronic states, 2 runs (64 to 70 atoms): 218 to 242 s each on 16 vCPUs (AMD EPYC).", "optB88-vdW single point, with a search for lower electronic states, 2 runs (64 to 70 atoms): 261 to 267 s each on 16 vCPUs (AMD EPYC).", "RPBE single point, with a search for lower electronic states, 2 runs (64 to 70 atoms): 198 to 333 s each on 16 vCPUs (AMD EPYC).", "rev-vdW-DF2 single points on 3 structures in the DFT code, with a search for lower electronic states, 2 runs (70 atoms): 876 to 1,210 s each on 16 vCPUs (AMD EPYC).", "optB88-vdW single points on 3 structures in the DFT code, with a search for lower electronic states, 2 runs (70 atoms): 1,043 to 1,304 s each on 16 vCPUs (AMD EPYC).", "RPBE single points on 3 structures in the DFT code, with a search for lower electronic states, 2 runs (70 atoms): 803 to 1,016 s each on 16 vCPUs (AMD EPYC).", "r²SCAN+rVV10 force constants by finite differences in the DFT code, 3 runs (70 atoms): 1,251 to 1,729 s each on 16 vCPUs (AMD EPYC).", "r²SCAN+rVV10 force constants by finite differences in the DFT code (6 atoms): 107 s on 8 vCPUs (AMD EPYC)."]}